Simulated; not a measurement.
{"property": "capture of carriers at a defect's level", "host": "β-Si₃N₄", "formula": "Si3N4", "space_group": "P6_3/m", "defect": "Cr on a site of Si", "symbol": "Cr_Si", "level": "(+1/0)", "series": ["Capture at the levels of Cr_Si in β-Si₃N₄", "Capture at the (+1/0) level of Cr_Si in β-Si₃N₄, alone and with a neighbouring defect", "Capture at the (+1/0) level of defects on a site of Si in β-Si₃N₄", "Capture at the (+1/0) level of Cr on a cation's site, in several hosts"], "method": "Every value is calculated by DFT, and not measured, in our plane-wave PAW DFT code. Each is under its method's name: the screened hybrid HSE06; DD-r²SCAN, which is r²SCAN with a share of 1/ε∞ = 0.248 of unscreened exact exchange; the middle-range hybrid HISS; or plain r²SCAN, whose gap is too narrow. The cell has 168 sites, on r²SCAN's lattice, with one mean-value k-point and smooth cutoffs centred on 480 eV (HSE06 and HISS) and 510 eV (DD-r²SCAN and r²SCAN). Each charge's start came from a search of many sites, shapes and spins in r²SCAN and HSE06. HSE06 relaxed those starts. To find two states that a downhill path joins, one charge's structure is then given the other charge and relaxed. Each method relaxed both states at those spins, and followed each along the line through the minima, with closed shells kept unpolarised. Lower electronic states were searched for at both minima's structures, and not at the other points. The points take a looser SCF tolerance than the default, which moved a test's energy by under 0.2 meV. Where the carrier leaves its orbital on the defect, the difference of the two curves is extended as a straight line. Levels have Kumagai and Oba's correction (Phys. Rev. B 89, 195205), and count from that method's own band edges. The ions beyond the cell are added, as a second vibration that a point charge displaces, to the relaxation energies, Huang–Rhys factors, light, barriers and cross-sections. Cross-sections follow Alkauskas, Yan and Van de Walle (Phys. Rev. B 90, 075202), on each method's anharmonic curves. All take HSE06's electron–phonon coupling with the bands within 26 meV of the edge, uncorrected for the cell's charge, and a point charge's Sommerfeld factor at HSE06's harmonic mean mass. That analysis is by our own code. There is no spin–orbit coupling, dispersion term, vibrational entropy or narrowing of the gap by vibrations.", "lab_check": {"result": "This kind missed most of the marks that were set before it was compared with measurements. Only its levels passed. The figures are HSE06's, mostly for Si, Ge and GaN, and no gate oxide or silicon nitride was checked.", "levels": "Passed in HSE06 and DD-r²SCAN, and missed in the other two. 55 of 57 were found, and missed by 0.13 eV on average (10% of the gap), and by up to 0.67. DD-r²SCAN's missed by 0.13, HISS's by 0.18 and r²SCAN's by 0.28. Differences within a host missed by 0.14 eV, which is 90% of their mean size, though those over 0.2 eV had the right sign in 93% of pairs. The only three in oxides (Ga₂O₃ and ZnO) were all about 0.4 eV too shallow (34 to 71% of their depth). HSE06's gaps of GaN and AlN are 8% too narrow, and the other hybrids' 5 to 16% too wide. Oxides' gaps may be further off.", "relaxation_energies": "Missed. 20 were too large by 0.17 eV on average (53% of the measured mean), as an offset and not a factor, and the other hybrids' were larger still. In GaN about 0.07 eV of that comes from how the measured ones are defined. Changes within a host were good to 28%, and those over 0.1 eV had the right sign in 96% of pairs. Ten phonon energies were 37% too low, largely as they leave out the ions beyond the cell.", "light": "Missed. All 16 energies were too low, by 0.45 eV on average (17%; DD-r²SCAN's missed by 12% and HISS's by 11%) and by up to 1.3 in ZnO, though changes over 0.2 eV within a host all had the right sign. Ten widths in GaN were within 11% on average, but their order was unreliable.", "cross_sections": "Missed badly. 30 of 44 got a value. The 16 that release under three times their relaxation energy were off by a median factor of 10, and by up to 10⁵. The other 14 were off by a median factor of about 6,000, and by up to 10¹⁰ or more, nearly all too low, as were all 7 at attractive centres.", "barriers": "Missed. The cross-sections' own had a value for only 11, which missed by 0.02 eV on average, or as much as their size. Of the 16 classical barriers on the curves, 8 were under 0.1 eV, and the rest were 0.12 to 2.3 eV. So a high barrier or a small cross-section here doesn't show that the real capture is slow."}, "known_error": "A random sample, of 69 levels of 25 defects, was repeated in HSE06 in a cell about twice as large, at one k-point. In gaps over 2 eV the levels moved by 0.3% of the gap on average, the relaxation energies by 1.5% of their mean and the barriers by 5% of theirs. In narrower gaps those were 1.3%, 7% and 27%, the last mostly in a few cases. Cross-sections typically moved under twofold, but at worst by over 10⁵ (in Ge). By the later, fuller set of those repeats, about one in nine distances between the minima, and one in seven Huang–Rhys factors, moved by 10% or more. Searching 26 crossings in all coordinates changed their barriers by about 20% of their mean, and lowered 5 by over 0.1 eV. In a small cell, VASP's HSE06 repeated 172 sums of the two relaxation energies to 0.3% of their mean in the wider gaps, and to 0.5% in the narrower. In one more it ended in another electronic state, and was 55% higher. A barrier that rests on an extended curve is rough. Searching 47 defects again, with three times the random moves, found a state that was over 0.1 eV lower at 5 of their 154 stable charges (3%), all in oxides.", "definitions": "Q is the mass-weighted distance along the straight line from the higher charge's minimum (x = 0) to the lower's (x = 1). A charge's relaxation energy is its energy at the other's structure above its own minimum. Its phonon energy is from the cell's curvature along Q about that minimum, and its Huang–Rhys factor counts the phonons in its relaxation. A barrier on the curves is the least classical energy at which the two states meet, with the carrier at its band's edge. Tunnelling or a crossing off the line can make a real activation energy far lower, and a repulsive centre's field adds to it. Marcus's is (released − λ)²/4λ, for the mean relaxation energy λ, where the two are within twofold. A capture is inverted if it releases more than the final charge's relaxation energy. Light's energies are vertical ones, between the level and that band's edge. They're given where they lie in the gap and both charges keep the carrier on the defect, and don't show that it glows. A width is at half height, for a Gaussian. It takes one vibration along the line for all those in the cell, and so is narrower than they would give wherever soft and stiff ones both take part. A cross-section is for direct capture by many phonons alone, into one final structure, and is the coefficient over √(3kT/m), with the density-of-states mass. It leaves out capture through excited or hydrogen-like states, other vibrations, Auger capture and light, so a real one can be far larger. The carrier is taken to be in its band, though many oxides trap holes by themselves. A host's atom between the sites, with an empty site beside it, has sometimes just swung aside by about 1 Å, with its bonds whole. A small v is a vacancy.", "band_gap_eV": {"HSE06": 5.77, "DD-r²SCAN": 6.95, "HISS": 6.62, "r²SCAN": 4.99}, "level_above_valence_band_eV": {"HSE06": 0.51, "DD-r²SCAN": 0.71, "HISS": 0.51, "r²SCAN": 0.36}, "distance_between_the_minima_u½Å": {"HSE06": 0.84, "DD-r²SCAN": 0.8, "HISS": 0.85, "r²SCAN": 0.79}, "longest_move_of_an_atom_Å": {"HSE06": 0.08, "DD-r²SCAN": 0.07, "HISS": 0.08, "r²SCAN": 0.07}, "part_of_each_relaxation_energy_from_ions_beyond_the_cell_eV": 0.21, "states": [{"charge": 1, "net_spin_μB": 1, "structure_in_HSE06": "One Cr lies on a 4-fold site of Si, with 4 N at 1.77 to 1.79 Å.", "relaxation_is_a_rough_one_from_an_extended_curve_in": "r²SCAN", "relaxation_energy_eV": {"HSE06": 0.64, "DD-r²SCAN": 0.63, "HISS": 0.7, "r²SCAN": 0.55}, "phonon_energy_meV": {"HSE06": 74, "DD-r²SCAN": 77, "HISS": 79, "r²SCAN": 70}, "Huang_Rhys_factor": {"HSE06": 7.5, "DD-r²SCAN": 7.1, "HISS": 7.8, "r²SCAN": 6.5}}, {"charge": 0, "net_spin_μB": 2, "structure_in_HSE06": "One Cr lies on a 4-fold site of Si, with 4 N at 1.79 to 1.84 Å.", "relaxation_energy_eV": {"HSE06": 0.7, "DD-r²SCAN": 0.71, "HISS": 0.78, "r²SCAN": 0.61}, "phonon_energy_meV": {"HSE06": 76, "DD-r²SCAN": 81, "HISS": 81, "r²SCAN": 73}, "Huang_Rhys_factor": {"HSE06": 8.1, "DD-r²SCAN": 7.9, "HISS": 8.6, "r²SCAN": 7.1}}], "electron_capture": {"reaction": "Cr_Si(+1) + e⁻ → Cr_Si(0)", "centre": "attractive", "energy_released_eV": {"HSE06": 5.26, "DD-r²SCAN": 6.24, "HISS": 6.12, "r²SCAN": 4.63}, "barrier_on_the_curves_eV": {"HSE06": "over 2.5", "DD-r²SCAN": "over 2.5", "HISS": "over 2.5", "r²SCAN": "over 2.5"}, "Marcus's_barrier_eV": {"HSE06": "over 2.5", "DD-r²SCAN": "over 2.5", "HISS": "over 2.5", "r²SCAN": "over 2.5"}, "emitted_light_eV": {"HSE06": 4.56, "DD-r²SCAN": 5.53, "HISS": 5.34, "r²SCAN": 4.02}, "its_width_at_0_K_eV": {"HSE06": 0.61, "DD-r²SCAN": 0.63, "HISS": 0.65, "r²SCAN": 0.57}, "absorbed_light_that_frees_the_carrier_eV": {"DD-r²SCAN": 6.87}, "doubts_on_the_cross_section": "In HSE06 the capture releases over three times its relaxation energy, where one vibration gives far too little, and other routes usually take over. The coupling along the line is very weak, as it is where symmetry forbids it, so other vibrations, or a band just past the edge, may carry the capture. An attractive centre often captures much faster through its hydrogen-like states.", "direct_multiphonon_cross_section_at_300_K_cm²": {"HSE06": "under 1e-24", "DD-r²SCAN": "under 1e-24", "HISS": "under 1e-24", "r²SCAN": "under 1e-24"}, "in_HSE06": {"coupling_eV_per_u½Å": 0.0006, "coupling_taken_at": "Cr_Si(0)", "Sommerfeld_factor_at_300_K": 14.0}}, "hole_capture": {"reaction": "Cr_Si(0) + h⁺ → Cr_Si(+1)", "centre": "neutral", "energy_released_eV": {"HSE06": 0.51, "DD-r²SCAN": 0.71, "HISS": 0.51, "r²SCAN": 0.36}, "barrier_rests_on_an_extended_curve_in": "DD-r²SCAN and r²SCAN", "barrier_on_the_curves_eV": {"HSE06": 0.01, "DD-r²SCAN": 0.0, "HISS": 0.02, "r²SCAN": 0.02}, "Marcus's_barrier_eV": {"HSE06": 0.01, "DD-r²SCAN": 0.0, "HISS": 0.02, "r²SCAN": 0.02}, "emitted_light_eV": {"DD-r²SCAN": 0.08}, "absorbed_light_that_frees_the_carrier_eV": {"HSE06": 1.21, "DD-r²SCAN": 1.42, "HISS": 1.29, "r²SCAN": 0.97}, "direct_multiphonon_cross_section_at_300_K_cm²": {"HSE06": 3.1e-17, "DD-r²SCAN": 3.7e-17, "HISS": 2.6e-17, "r²SCAN": 2.3e-17}, "its_range_among_the_hybrids_in_decades": 0.2, "in_HSE06": {"coupling_eV_per_u½Å": 0.0048, "coupling_taken_at": "Cr_Si(+1)", "Sommerfeld_factor_at_300_K": 1.0, "coefficient_at_300_K_cm³_per_s": 3.6e-10, "cross_section_cm²": {"150 K": 4.6e-17, "450 K": 2.4e-17}, "its_activation_energy_near_300_K_eV": -0.02}}, "agreement_between_methods": {"the_level_lies": {"in the gap's lower half": "HSE06, DD-r²SCAN, HISS and r²SCAN"}, "the_lower_barrier_on_the_curves_is": {"the hole's": "HSE06, DD-r²SCAN, HISS and r²SCAN"}, "the_electron's_capture_is": {"inverted": "HSE06, DD-r²SCAN, HISS and r²SCAN"}, "the_hole's_capture_is": {"not inverted": "HSE06, HISS and r²SCAN", "inverted": "DD-r²SCAN"}, "range_of_λ_among_the_hybrids_as_percent_of_its_mean": 10}, "atoms_in_HSE06": {"orbital_that_takes_the_carrier": "By Löwdin's projections at x = 0.5 and one k-point, which can make like atoms differ, it has 49% on Cr1 (mostly d), 13% on N3 (mostly p), 13% on N2 (mostly p) and 8% on N1 (mostly p), and 1% on the half of the atoms that is furthest from the defect.", "bonds_and_near_distances_that_change_most_Å_from_+1_to_0": ["N3–Cr1 1.767 → 1.839", "N2–Cr1 1.767 → 1.839", "N3–Si4 1.774 → 1.718", "Si3–N2 1.774 → 1.718", "Si2–N3 1.760 → 1.713", "Si1–N2 1.760 → 1.713"], "columns": "atom | place at x = 0, in Å from the defect's middle | move to x = 1, in Å | moments at x = 0 and 1, in μB | Bader charges likewise", "nearest_atoms": ["Cr1 | 0.00 0.00 0.00 | -0.01 0.05 0.00 | 1.10 1.83 | 1.91 1.86", "N1 | 0.24 1.75 0.00 | 0.02 0.07 0.00 | -0.05 -0.01 | -1.87 -2.01", "N2 | -0.79 -0.50 -1.50 | -0.02 -0.03 -0.05 | -0.04 0.03 | -1.89 -2.09", "N3 | -0.79 -0.50 1.50 | -0.02 -0.03 0.05 | -0.04 0.03 | -1.89 -2.09", "N4 | 1.64 -0.72 0.00 | 0.02 0.01 0.00 | 0.04 0.03 | -1.97 -2.07", "Si1 | 0.05 0.03 -2.96 | -0.02 -0.03 0.01 | 0.00 0.01 | 3.19 3.19", "Si2 | 0.05 0.03 2.96 | -0.02 -0.03 -0.01 | 0.00 0.01 | 3.19 3.19", "Si3 | -2.22 -1.54 -1.46 | 0.02 0.01 -0.01 | 0.01 0.01 | 3.18 3.19", "Si4 | -2.22 -1.54 1.46 | 0.02 0.01 0.01 | 0.01 0.01 | 3.18 3.19"]}, "curves_in_HSE06": {"columns": "x | Q in u½Å | the cell's energy in eV above its own minimum, of Cr_Si(+1) | of Cr_Si(0). Brackets mark a point that the curve leaves out, as one charge's electrons are changing their state there or before it, and a dash one that wasn't obtained.", "points": ["-2.29 | -1.92 | 2.607 | 5.484", "-1.69 | -1.42 | 1.406 | 3.664", "-1.12 | -0.94 | 0.607 | 2.261", "-0.55 | -0.47 | 0.145 | 1.205", "0.00 | 0.00 | 0.000 | 0.496", "0.25 | 0.21 | 0.029 | 0.278", "0.50 | 0.42 | 0.113 | 0.123", "0.75 | 0.63 | 0.251 | 0.031", "1.00 | 0.84 | 0.439 | 0.000", "1.53 | 1.29 | (0.861) | 0.139", "2.11 | 1.77 | – | 0.598", "2.70 | 2.27 | – | 1.398", "3.33 | 2.80 | – | 2.597"]}, "host_crystal": {"primitive_cell_Å": ["0.0000 0.0000 -2.9061", "3.8027 -6.5865 0.0000", "-7.6055 0.0000 0.0000"], "supercell_matrix": [[0, 2, 1], [0, 1, -1], [-4, -1, 0]], "nearest_image_Å": 13.2, "means_over_directions_in_r²SCAN": {"optical_permittivity": 4.02, "static_permittivity": 7.75, "mean_longitudinal_optical_phonon_meV": 130}, "masses_of_one_band_and_valley_in_HSE06": {"electron": {"density_of_states": 0.71, "harmonic_mean": 0.47}, "hole": {"density_of_states": 1.0, "harmonic_mean": 0.96}}}, "run_times": ["HSE06 relaxation and search for lower electronic states in our DFT code, 3 runs (168 atoms): 17 to 22 s each on one H200.", "HSE06 in our DFT code: both charges' relaxations, the points of both curves, and the searches for lower electronic states (168 atoms): 141 s on one H200.", "HSE06 relaxation of the perfect supercell, and band edges in the primitive cell, in our DFT code (168 atoms): 27 s on one H200.", "HSE06 electron–phonon couplings with the band edges in our DFT code (168 atoms): 121 s on one H100.", "DD-r²SCAN in our DFT code: both charges' relaxations, the points of both curves, and the searches for lower electronic states (168 atoms): 185 s on one H200.", "DD-r²SCAN relaxation of the perfect supercell, and band edges in the primitive cell, in our DFT code (168 atoms): 17 s on one H200.", "HISS in our DFT code: both charges' relaxations, the points of both curves, and the searches for lower electronic states (168 atoms): 183 s on one H200.", "HISS relaxation of the perfect supercell, and band edges in the primitive cell, in our DFT code (168 atoms): 37 s on one H200.", "r²SCAN in our DFT code: both charges' relaxations, the points of both curves, and the searches for lower electronic states (168 atoms): 621 s on 32 vCPUs (Intel Xeon).", "r²SCAN relaxation of the perfect supercell, and band edges in the primitive cell, in our DFT code (168 atoms): 12 s on 32 vCPUs (AMD EPYC)."]}